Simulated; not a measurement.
{"formula": "Sc6AlBi2", "space_group": "P-62m", "property": "orbital make-up of the electronic states", "method": {"name": "r²SCAN, with Löwdin's projections of the states", "program": "our DFT code", "known_error": "In our tests on 61 crystals, our DFT code and VASP agreed within 0.05 eV on a centre and 1 point on a share nine times in ten, but another choice of orbitals often changes a share by 10 to 60% of itself, and typically moves a centre by 0.1 eV, or by 0.3 for an early metal's d and 0.7 for a metal's p."}, "notes": ["Our DFT code projects the states on free atoms' orbitals, made orthogonal by Löwdin's method, and our own script averages over energy, so counts and shares are approximate.", "A shell's centre is the mean energy of the middle 80% of its filled states, over all its element's atoms, and its marks are the means around their 10% and 90% points. Its count includes its share of the bonds, so a formally empty shell has one too.", "Energies are from the Fermi level, and states are counted down to −17 eV. A shell may have gaps between its marks, so its centre is a mean and needn't be a level. Weight in a distant band can pull a mark far out, and the centre too.", "Densities of states are of both spins, and are converged to about 5%, except beside narrow peaks and in dips. Those at the Fermi level are averaged over about 0.1 eV, so beside a steep edge they take in its tail.", "The rest of the states lies in shells that aren't named, such as most elements' outer s, or in no orbital, as between the atoms. Most metals' empty p shells aren't projected on, so their neighbours' counts and shares take in part of that weight.", "The d shell of Sc is wide enough to take in part of the neighbours' states, so its weight in the filled states and at the Fermi level can be too high.", "These states are calculated without spin–orbit coupling, which would split Bi 6p.", "The remaining notes are on the crystal's structure and ground state.", "r²SCAN can give a metal moments that are too large, or that the real one lacks, and can choose the wrong order."], "values": {"filled_shells": {"Sc 3d": {"electrons_per_atom": 1.9, "centre_eV": -1.51, "lower_mark_eV": -4.1, "upper_mark_eV": -0.3}, "Al 3p": {"electrons_per_atom": 2.9, "centre_eV": -1.84, "lower_mark_eV": -3.7, "upper_mark_eV": -1.0}, "Bi 6s": {"electrons_per_atom": 1.6, "centre_eV": -11.71, "lower_mark_eV": -12.1, "upper_mark_eV": -10.5}, "Bi 6p": {"electrons_per_atom": 4.1, "centre_eV": -3.3, "lower_mark_eV": -4.6, "upper_mark_eV": -1.8}}, "states_at_the_fermi_level_per_eV_per_atom": 0.69, "mean_states_per_eV_per_atom_in_ranges_from_the_fermi_level": {"−1.5 to 0 eV": 0.66, "−0.3 to 0 eV": 0.54, "0 to 0.3 eV": 0.85, "0 to 1.5 eV": 1.01}, "shares_at_the_fermi_level_percent": {"Sc 3d": 81, "Al 3p": 2, "Bi 6p": 2, "the rest": 15}, "states_at_the_fermi_level_per_eV_per_atom_of_its_element": {"Sc 3d": 0.84, "Al 3p": 0.13, "Bi 6s": 0.002, "Bi 6p": 0.054}}, "structure": {"cell": {"a": 7.686, "c": 4.253}, "sites": [["Sc", "3f", 0.3996, 0, 0], ["Sc", "3g", 0.7621, 0, 0.5], ["Al", "1a", 0, 0, 0], ["Bi", "2d", "1/3", "2/3", 0.5]], "relaxed_in": "r²SCAN", "starting_structure": "a calculated one from the Alexandria database"}, "ground_state": {"method": "r²SCAN", "program": "our DFT code", "energy_above_hull_meV_per_atom": 16, "magnetic_order": "ferromagnetic"}, "notes_on_the_results": {"notes": ["Within 1.5 eV of the Fermi level the density of states, per eV and atom and averaged over about 0.1 eV, is highest (1.68) at the upper end of that range. Within 1.5 eV of the Fermi level it is lowest (0.44) at −0.45 eV."]}, "run_times": {"this_property": ["Our DFT code, r²SCAN single point with density of states (9 atoms, 288 k-points, 1,600-point k-mesh for the density of states, spin-polarised): 64 s on 16 vCPUs (AMD EPYC)."]}}